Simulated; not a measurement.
{"formula": "Zr2N2S", "space_group": "P6_3/mmc", "property": "Seebeck coefficient against doping and temperature", "of": {"carriers": "holes"}, "method": {"name": "Boltzmann equation at a constant relaxation time, on r²SCAN's bands with spin–orbit coupling", "program": "The DFT code and BoltzTraP2 26.3.1", "known_error": "In our tests on 18 doped crystals with gaps under 1 eV in r²SCAN, it missed 76 measured coefficients by 24 μV/K in the median, and nine in ten by under 100. Our checks add no k-points between the lines that a note describes, so a value can occasionally be off by several times what they show, above all where many bands cross near an edge, as in a supercell."}, "notes": ["Each mass is that of one parabolic band with as many holes and the same conductivity or Seebeck coefficient. Those are of the holes alone, and count the undoped crystal's own among them.", "The values without an axis are for grains of all orientations side by side.", "While one sign of carrier conducts, the coefficient depends on how the relaxation time changes with energy, and not on its length. The second set of values has scattering in proportion to the density of states, which in doped crystals missed measurements by more, nearly always falling short, and sometimes had the wrong sign.", "The highest power factor is sought among the dopings of 10¹⁷ to 10²¹ per cm³ that give the coefficient the carriers' own sign, and leave the Fermi level within 0.5 eV of the gap.", "Doping only moves the Fermi level in the static crystal's bands, which is crude at 10²¹ per cm³. Phonon drag and polarons are left out, and whether the crystal can be so doped or so heated isn't calculated."], "caution": "Some of these results are doubtful; see the notes after them.", "values": {"net_doping_per_cm3": [1e+18, 1e+19, 1e+20, 1e+21], "seebeck_coefficient_microvolt_per_K": {"300 K": [402, 212, 68, null], "600 K": [493, 298, 125, null], "900 K": [480, 351, 169, 51]}, "seebeck_coefficient_with_scattering_by_density_of_states_microvolt_per_K": {"300 K": [355, 168, 38, null], "600 K": [441, 246, 78, null], "900 K": [451, 293, 112, -17]}, "seebeck_coefficient_by_axis_microvolt_per_K": {"a": {"300 K": [404, 213, 68, null], "600 K": [495, 299, 127, null], "900 K": [458, 355, 174, 64]}, "c": {"300 K": [400, 210, 67, null], "600 K": [491, 296, 121, null], "900 K": [514, 346, 162, null]}}, "conductivity_over_relaxation_time_1e18_per_ohm_m_s": {"300 K": [0.056, 0.55, 5.1, null], "600 K": [0.052, 0.52, 4.8, null], "900 K": [0.052, 0.48, 4.5, 27]}, "conductivity_over_relaxation_time_by_axis_1e18_per_ohm_m_s": {"a": {"300 K": [0.049, 0.49, 4.5, null], "600 K": [0.047, 0.46, 4.3, null], "900 K": [0.048, 0.43, 4.1, 28]}, "c": {"300 K": [0.069, 0.68, 6.1, null], "600 K": [0.063, 0.63, 5.7, null], "900 K": [0.061, 0.57, 5.2, null]}}, "undoped_seebeck_coefficient_microvolt_per_K": {"600 K": -106, "900 K": -99}, "undoped_seebeck_coefficient_with_scattering_by_density_of_states_microvolt_per_K": {"600 K": 158, "900 K": 81}, "undoped_seebeck_coefficient_by_axis_microvolt_per_K": {"a": {"600 K": -265, "900 K": -216}, "c": {"600 K": 314, "900 K": 226}}, "undoped_conductivity_over_relaxation_time_1e18_per_ohm_m_s": {"600 K": 0.00068, "900 K": 0.022}, "undoped_conductivity_over_relaxation_time_by_axis_1e18_per_ohm_m_s": {"a": {"600 K": 0.00074, "900 K": 0.024}, "c": {"600 K": 0.00056, "900 K": 0.018}}, "undoped_carriers_of_each_sign_per_cm3": {"600 K": 6000000000000000.0, "900 K": 2.1e+17}, "fermi_level_below_the_valence_band_top_eV": {"300 K": [-0.06, 0.01, 0.15, null], "600 K": [-0.17, -0.04, 0.13, null], "900 K": [-0.3, -0.12, 0.1, 0.5]}, "conductivity_mass_in_electron_masses": {"300 K": [0.5, 0.51, 0.56, null], "600 K": [0.54, 0.54, 0.59, null], "900 K": [0.59, 0.59, 0.63, 1.1]}, "seebeck_mass_in_electron_masses": {"300 K": [0.49, 0.49, 0.5, null], "600 K": [0.5, 0.5, 0.51, null], "900 K": [0.51, 0.51, 0.53, 0.57]}, "highest_power_factor_over_relaxation_time_1e10_W_per_m_K2_s": {"300 K": 2.9, "600 K": 7.5, "900 K": 13}, "doping_at_that_power_factor_per_cm3": {"300 K": 3e+19, "600 K": 8e+19, "900 K": 1e+20}, "seebeck_coefficient_at_that_power_factor_microvolt_per_K": {"300 K": 137, "600 K": 139, "900 K": 144}, "gap_of_these_bands_eV": 0.9}, "structure": {"cell": {"a": 3.617, "c": 12.87}, "sites": [["Zr", "4f", "1/3", "2/3", 0.1021], ["N", "4f", "1/3", "2/3", 0.5677], ["S", "2b", 0, 0, 0.25]], "relaxed_in": "r²SCAN", "starting_structure": "a measured one from the Crystallography Open Database"}, "ground_state": {"method": "r²SCAN", "program": "dft", "energy_above_hull_meV_per_atom": 0, "magnetic_order": "none"}, "notes_on_the_results": {"notes": ["The undoped crystal's own electrons and holes change the coefficient by 10 μV/K or more up to 10¹⁸ per cm³ at 900 K, and the second set's often at heavier doping and lower temperature too. Those values hang on the gap, and on giving electrons and holes the same relaxation time. r²SCAN usually makes a gap too narrow. HSE06 gives these bands a gap of 1.43 eV.", "The bands have a gap of 0.90 eV, against a gap of 0.90 eV without spin–orbit coupling.", "The sums count the calculated bands' states within 1.2 eV of the band edges, with BoltzTraP2's limit on the Fermi function's argument (fd._FD_XMAX) set to 60. For the second set, our script finds the mean squared velocity at each energy in bins of 0.005 meV, on up to eight randomly shifted k-meshes.", "BoltzTraP2 interpolated the bands from 141 k-points that symmetry leaves distinct, and misses further points near the edges by about 1 meV. The crystal's lattice planes lie up to 12.9 Å apart, so each k-point near a band edge was put on a line of 12 across the zone, at right angles to those planes. As a check, the sums were repeated with lines of half as many, and with a Fourier series that is smoother from one line to the next, each time with other random shifts. That changes the given tables of Seebeck coefficients and conductivities by 5% or less, with a coefficient's size taken as at least 86 μV/K and at most 500. Any that it changes by over 5%, or doesn't give, is null, as is an axis's coefficient wherever its conductivity is. So is any mass or power factor that rests on one, or itself changes by over 10%, or whose best doping isn't settled.", "The undoped values hang on the gap, and the coefficient above all on the assumption that electrons and holes have the same relaxation time. At 600 and 900 K the two sets disagree even in its sign, so the bands alone don't settle it. At 600 K they hold only for a perfect crystal, since a real one's defects can outnumber so few carriers. At 300 K so few carriers cross the gap that they aren't given.", "A Seebeck coefficient is also null where the Fermi level would lie over 0.5 eV beyond the gap, which wasn't calculated.", "The remaining notes are on the crystal's structure and ground state.", "At its size, the gap in r²SCAN is typically 20 to 40% too narrow, by our tests, and can be under half the real one."]}, "run_times": {"this_property": ["r²SCAN+SOC single point with band energies, 3 runs (10 atoms, 98 k-points): from 7 s (bands at 17 k-points) to 11 s (bands at 74 k-points) on 16 vCPUs (AMD EPYC), summing to 28 s.", "r²SCAN+SOC single point with band energies (10 atoms, 98 k-points, bands at 68 k-points): 79 s on 4 vCPUs (Intel Xeon).", "BoltzTraP2, band interpolation and Boltzmann transport, 3 runs (10 atoms, 9 bands): from 22 s to 24 s (both of those: 141 irreducible k-points) on 4 vCPUs (AMD EPYC), summing to 69 s.", "Together these used 17 vCPU-minutes."]}}